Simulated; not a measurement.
{"formula": "AgGaP2Se6", "space_group": "Pbca", "property": "orbital make-up of the electronic states", "method": {"name": "r²SCAN+rVV10, with Löwdin's projections of the states", "program": "our DFT code", "known_error": "In our tests on 61 crystals, our DFT code and VASP agreed within 0.05 eV on a centre and 1 point on a share nine times in ten, but another choice of orbitals often changes a share by 10 to 60% of itself, and typically moves a centre by 0.1 eV, or by 0.3 for an early metal's d and 0.7 for a metal's p."}, "notes": ["Our DFT code projects the states on free atoms' orbitals, made orthogonal by Löwdin's method, and our own script averages over energy, so counts and shares are approximate.", "A shell's centre is the mean energy of the middle 80% of its filled states, over all its element's atoms, and its marks are the means around their 10% and 90% points. Its count includes its share of the bonds, so a formally empty shell has one too.", "The shares of the highest filled and the lowest empty state are means over any states that are degenerate with them. Those within 0.3 eV can differ, since a flatter band nearby can outweigh that state.", "The rest of the states lies in shells that aren't named, such as most elements' outer s, or in no orbital, as between the atoms. Most metals' empty p shells aren't projected on, so their neighbours' counts and shares take in part of that weight.", "These states are calculated without spin–orbit coupling, which would split Se 4p.", "The remaining notes are on the crystal's structure and ground state.", "r²SCAN+rVV10 puts Cu's and Ag's filled d levels too high, so such a compound's gap is typically 0.6 to 1.1 eV too narrow, and can close."], "structure": {"cell": {"a": 7.482, "b": 12.144, "c": 22.594}, "sites": [["Ag", "8c", 0.1395, 0.0907, 0.0129], ["Ga", "8c", 0.23, 0.633, 0.8416], ["P", "8c", 0.0414, 0.6014, 0.3436], ["P", "8c", 0.2384, 0.133, 0.4123], ["Se", "8c", 0.0308, 0.2333, 0.6917], ["Se", "8c", 0.0386, 0.2352, 0.366], ["Se", "8c", 0.1272, 0.535, 0.9309], ["Se", "8c", 0.1579, 0.7009, 0.4937], ["Se", "8c", 0.1788, 0.0127, 0.1192], ["Se", "8c", 0.1851, 0.5086, 0.2729]], "relaxed_in": "r²SCAN+rVV10", "starting_structure": "a measured one from the Crystallography Open Database"}, "values": {"filled_shells": {"Ag 4d": {"electrons_per_atom": 9.8, "centre_eV": -3.24, "lower_mark_eV": -4.2, "upper_mark_eV": -1.5}, "Ga 4s": {"electrons_per_atom": 1.1, "centre_eV": -7.52, "lower_mark_eV": -14.1, "upper_mark_eV": -4.3}, "Ga 4p": {"electrons_per_atom": 1.7, "centre_eV": null, "lower_mark_eV": null, "upper_mark_eV": -2.0}, "P 3p": {"electrons_per_atom": 3.0, "centre_eV": null, "lower_mark_eV": null, "upper_mark_eV": -2.8}, "Se 4p": {"electrons_per_atom": 4.4, "centre_eV": -2.76, "lower_mark_eV": -6.3, "upper_mark_eV": -0.7}}, "shares_within_0.3_eV_of_the_valence_band_top_percent": {"Se 4p": 76, "Ag 4d": 17, "P 3p": 2, "the rest": 4}, "shares_within_0.3_eV_of_the_conduction_band_bottom_percent": {"Se 4p": 50, "P 3p": 10, "Ga 4s": 4, "Ga 4p": 3, "Ag 4d": 1, "the rest": 33}, "shares_of_the_highest_filled_state_percent": {"Se 4p": 71, "Ag 4d": 23, "P 3p": 2, "Ga 4p": 1, "the rest": 4}, "shares_of_the_lowest_empty_state_percent": {"Se 4p": 31, "Ga 4s": 22, "P 3p": 9, "Ga 4p": 1, "Ag 4d": 1, "the rest": 36}}, "ground_state": {"method": "r²SCAN+rVV10", "program": "our DFT code", "energy_above_hull_meV_per_atom": 0, "magnetic_order": "none"}, "notes_on_the_results": {"notes": ["Part of Ga 4p lies far down, among the s bands, which pull its lower mark down to −14.5 eV, and can pull its centre too, which comes out at −6.07 eV, so neither is given as a value.", "Part of P 3p lies far down, among the s bands, which pull its lower mark down to −13.5 eV, and can pull its centre too, which comes out at −6.56 eV, so neither is given as a value.", "Energies are from the valence-band top, and states are counted down to −12 eV, or −17 for Ga 4s, Ga 4p, P 3p and Se 4p. A shell may have gaps between its marks, so its centre is a mean and needn't be a level. Weight in a distant band can pull a mark far out, and the centre too."]}, "run_times": {"this_property": ["Our DFT code, r²SCAN+rVV10 single point with density of states (80 atoms, 36 k-points, 120-point k-mesh for the density of states): 15 min on 16 vCPUs (AMD EPYC)."]}}